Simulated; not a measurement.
{"formula": "Bi6AmO12", "space_group": "R-3", "property": "band gap", "method": {"name": "HSE06, without phonons or spin–orbit coupling", "program": "our DFT code", "known_error": "We have no test on such magnets, and in our tests on four magnetic dioxides of actinides HSE06 missed the measured gap by 0.3 eV on average."}, "notes": ["The least direct gap is taken within one spin.", "With americium this gap may depend on the code: in our one test, of its diiodide, VASP's was 0.4 eV narrower than our DFT code's.", "HSE06's band edges were sought on its k-mesh, at points where the ground state's bands lie at or near their edges, and where its own levels pointed to a narrower gap. So a place that symmetry doesn't fix is usually taken from those bands, and is only rough.", "Spin–orbit coupling, which is left out, splits a partly filled f shell, and may change this gap markedly.", "Coordinates of k are in the reciprocal axes of the conventional cell.", "The remaining notes are on the crystal's structure and ground state.", "Nearly all the compounds of Am from which the hull is built are copies of like elements' compounds, so a missing competing phase is likelier than usual.", "A partly filled 5f shell has several states in r²SCAN, and a calculation can end in one that is up to 0.1 eV per atom above the lowest, with another gap and another ranking of the magnetic orders. In our tests against measurement, r²SCAN bound trivalent americium too weakly, by about 0.8 eV for each Am atom, and tetravalent by 0.4. So it can make americium divalent where it really isn't.", "The ground state's moments on americium are the spins alone, without the orbital moments that spin–orbit coupling brings. In trivalent americium, the usual kind, the orbital moment cancels the spin, so americium may really have no moment.", "r²SCAN puts the filled 5f levels of americium too high and the empty ones too low, so the real gap may be much wider than r²SCAN's, as it was by 1.5 to 2 eV in our tests of three dioxides.", "r²SCAN can choose the wrong magnetic order, or give one to a crystal that really has none."], "structure": {"cell": {"a": 10.519, "c": 9.543}, "sites": [["Bi", "18f", 0.0455, 0.237, 0.6565], ["Am", "3a", 0, 0, 0], ["O", "18f", 0.038, 0.1976, 0.3849], ["O", "18f", 0.0408, 0.182, 0.8797]], "relaxed_in": "r²SCAN", "starting_structure": "a guess, made by putting other elements into another crystal's structure, with its cell estimated from like compounds, by learned potentials and a fit to DFT's volumes"}, "values": {"band_gap_eV": 0.96, "gap_type": "indirect", "valence_top_at": "zone-boundary point k = (0.5, 0, 0.5)", "conduction_bottom_at": "zone-boundary point k = (0, 1, 0.5)", "least_direct_gap_eV": 1.16, "least_direct_gap_at": "near k = (0.33, 0, 0.33)", "band_gap_with_spin_orbit_eV": null}, "ground_state": {"method": "r²SCAN", "program": "our DFT code", "energy_above_hull_meV_per_atom": 40, "band_gap_eV": 0.22, "band_gap_with_spin_orbit_eV": 0.27, "magnetic_order": "ferromagnetic"}, "notes_on_the_results": {"notes": ["Both edges belong to the majority spin.", "HSE06 with spin–orbit coupling isn't set up here for magnets. The change that the coupling makes in r²SCAN would leave a gap of 1.01 eV, but what it does to this partly filled shell there needn't hold in HSE06."]}, "run_times": {"this_property": ["Our DFT code, HSE06 single point with band energies (19 atoms, 3×3×3 k-mesh, bands at 4 k-points, spin-polarised): 2.4 min on 16 vCPUs (AMD EPYC).", "Our DFT code, PBEsol+U single point, 4 runs (19 atoms, 3×3×3 k-mesh, spin-polarised): 19 to 54 s each on 4 vCPUs (Intel Xeon), summing to 2.5 min.", "Our DFT code, PBEsol+U search for the lowest filling of the orbitals (19 atoms, 3×3×3 k-mesh, spin-polarised, light settings): 5.8 min on 4 vCPUs (Intel Xeon).", "Our DFT code, HSE06 single point (19 atoms, 3×3×3 k-mesh, spin-polarised): 3.8 min on 16 vCPUs (Intel Xeon).", "Together these used 2.2 vCPU-hours."]}}